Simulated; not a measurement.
{"material": "GaAs/Hg₀.₁₂₅Mg₀.₈₇₅S on GaAs(110)", "family": "junctions between semiconductors of different families", "design": {"substrate": "GaAs", "face": "110", "first": "GaAs", "second": "Hg0.125Mg0.875S"}, "junction": "GaAs/Hg₀.₁₂₅Mg₀.₈₇₅S on GaAs(110)", "substrate": "GaAs", "face": "110", "method": "VASP. Each layer is strained to the substrate's lattice and relaxed in r²SCAN+rVV10. Its band edges are HSE06's, plus the shift that spin–orbit coupling gives the valence edge in r²SCAN. A superlattice of the two, relaxed in r²SCAN, lines them up. An alloy's conduction edge is the centre of its lowest unfolded valley. Its valence edge comes from the centre of its cell's three top levels, split again by the standard three-band formula, with its parents' calculated splitting under this strain and the cell's own strength of spin–orbit coupling.", "check_against_measurements": {"summary": "Against 14 measured junctions between families, the barrier for holes missed by 0.38 eV on average and by up to 0.75. Ten have germanium or its tin alloy as one side, six of them from one laboratory, and all ten steps came out too large in size. Only two join a III–V to a II–VI, and both came out about 0.2 eV too small. The other two, with silicon and copper chloride, came out 0.6 eV too small, and silicon-rich layers were left out of these rules after that was seen. Ten were measured on (001), where the offset depends on the interface's make-up, and all were calculated on (110). Barriers for electrons missed by 0.34 on average, their changes were no better than predicting none, and the gaps weren't scored.", "properties": {"barrier for holes": {"bar": "missed, with values 0.38 eV off on average against a bar of 0.34, though its error in a change is 0.17 where predicting no change has 0.49", "least_change_taken_as_resolved": "0.65 eV"}}, "failed": {"barrier for electrons": "an error in a change of 0.34 eV, against a bar of 0.17 and 0.33 for predicting no change"}}, "limits": "The atoms are at rest and the interfaces abrupt. Each layer is taken as coherent and uniform, whether or not it could be grown so. This method's gaps are mostly too small, by up to about 0.3 eV in cubic III–V compounds, 0.5 in cubic II–VI ones and 0.9 in ZnO, so it can close a narrow gap that is really open. Real interfaces between families mix and dope each other, which is left out. Against the centre of the top levels in cells of 256 atoms, in r²SCAN without spin–orbit coupling, an alloy's valence edge was mostly within 0.04 eV, but up to 0.12 too low in alloys of very unlike anions, whose highest, partly localised level lay up to 0.18 above it. The small cell also mixes the valleys, so the conduction edge can lie 0.3 eV above the cell's lowest level, and is then uncertain by about 0.1.", "definition": "A barrier is the step in energy that a carrier meets in passing from the first layer into the second, as the mean of the superlattice's two interfaces. For electrons it is the second layer's conduction edge less the first's, and for holes the first layer's valence edge less the second's.", "barriers_eV": {"HSE06": {"electrons": 0.034, "holes": 1.995}, "HSE06 with spin–orbit coupling": {"electrons": 0.034, "holes": 2.084}}, "alignment_as_calculated": "of type I, with both carriers in the first layer, though its smaller barrier is near enough to zero for the method's error to change the type", "first_layer": {"material": "GaAs", "cell": "four atoms", "unstrained_a_by_Vegards_law_A": 5.651, "mean_strain_in_plane_percent": 0.0, "strain_along_growth_axis_percent": -0.0, "mean_tensile_stress_in_plane_GPa": -0.0, "mean_bond_lengths_A": {"Ga–As": 2.447}, "band_gap_eV": {"HSE06": 1.412, "HSE06 with spin–orbit coupling": 1.304}, "HSE06_valleys_above_conduction_edge_eV": {"Γ": [-0.0], "L": [0.35, 0.35, 0.35, 0.35], "Δ": [0.62, 0.62, 0.62], "X": [0.65, 0.65, 0.65]}, "r2SCAN_splitting_of_top_two_valence_bands_eV": 0.0, "structure_before_relaxing": {"cell_A": [[3.996, 0.0, 0.0], [0.0, 5.651, 0.0], [0.0, 0.0, 3.996]], "symbols": ["Ga", "As", "Ga", "As"], "positions_A": [[0.0, 0.0, 0.999], [0.0, 1.413, 2.997], [1.998, 2.826, 2.997], [1.998, 4.238, 0.999]]}, "structure_after_relaxing": {"cell_A": [[3.996, 0.0, 0.0], [0.0, 5.651, 0.0], [0.0, 0.0, 3.996]], "symbols": ["Ga", "As", "Ga", "As"], "positions_A": [[0.0, 0.0, 0.999], [0.0, 1.413, 2.997], [1.998, 2.826, 2.997], [1.998, 4.238, 0.999]]}}, "second_layer": {"material": "Hg0.125Mg0.875S", "cell": "one special quasirandom structure of 32 atoms", "unstrained_a_by_Vegards_law_A": 5.68, "mean_strain_in_plane_percent": -0.51, "strain_along_growth_axis_percent": 0.42, "mean_tensile_stress_in_plane_GPa": -0.5, "mean_bond_lengths_A": {"Hg–S": 2.553, "Mg–S": 2.441}, "band_gap_eV": {"HSE06": 3.442, "HSE06 with spin–orbit coupling": 3.422}, "HSE06_valleys_above_conduction_edge_eV": {"Γ": [0.0], "X": [1.08, 1.08, 1.07], "Δ": [1.27, 1.26, 1.24], "L": [2.03, 2.04, 1.98, 1.99]}, "splitting_of_top_two_valence_bands_from_its_parents_under_this_strain_eV": 0.031, "small_cells_own_highest_level_above_the_valence_edge_eV": 0.064, "structure_before_relaxing": {"cell_A": [[7.992, 0.0, 0.0], [0.0, 11.302, 0.0], [0.0, 0.0, 8.057]], "symbols": ["Hg", "S", "Mg", "S", "Mg", "S", "Hg", "S", "Mg", "S", "Mg", "S", "Mg", "S", "Mg", "S", "Mg", "S", "Mg", "S", "Mg", "S", "Mg", "S", "Mg", "S", "Mg", "S", "Mg", "S", "Mg", "S"], "positions_A": [[0.0, 0.0, 1.007], [0.0, 1.413, 3.022], [1.998, 2.826, 3.022], [1.998, 4.238, 1.007], [0.0, 0.0, 5.036], [0.0, 1.413, 7.05], [1.998, 2.826, 7.05], [1.998, 4.238, 5.036], [0.0, 5.651, 1.007], [0.0, 7.064, 3.022], [1.998, 8.476, 3.022], [1.998, 9.889, 1.007], [0.0, 5.651, 5.036], [0.0, 7.064, 7.05], [1.998, 8.476, 7.05], [1.998, 9.889, 5.036], [3.996, 0.0, 1.007], [3.996, 1.413, 3.022], [5.994, 2.826, 3.022], [5.994, 4.238, 1.007], [3.996, 0.0, 5.036], [3.996, 1.413, 7.05], [5.994, 2.826, 7.05], [5.994, 4.238, 5.036], [3.996, 5.651, 1.007], [3.996, 7.064, 3.022], [5.994, 8.476, 3.022], [5.994, 9.889, 1.007], [3.996, 5.651, 5.036], [3.996, 7.064, 7.05], [5.994, 8.476, 7.05], [5.994, 9.889, 5.036]]}, "structure_after_relaxing": {"cell_A": [[7.992, 0.0, 0.0], [0.0, 11.302, 0.0], [0.0, 0.0, 8.066]], "symbols": ["Hg", "S", "Mg", "S", "Mg", "S", "Hg", "S", "Mg", "S", "Mg", "S", "Mg", "S", "Mg", "S", "Mg", "S", "Mg", "S", "Mg", "S", "Mg", "S", "Mg", "S", "Mg", "S", "Mg", "S", "Mg", "S"], "positions_A": [[-0.017, -0.024, 1.024], [-0.004, 1.471, 3.099], [2.014, 2.825, 3.034], [2.0, 4.303, 1.094], [-0.001, -0.026, 5.018], [-0.067, 1.411, 6.981], [2.031, 2.86, 7.055], [2.002, 4.316, 4.955], [-0.012, 5.675, 1.021], [-0.006, 7.073, 3.027], [1.999, 8.461, 3.045], [2.072, 9.81, 1.008], [-0.011, 5.677, 5.03], [-0.001, 7.052, 7.056], [1.998, 8.456, 7.036], [1.998, 9.877, 5.039], [3.994, 0.004, 1.031], [4.004, 1.411, 3.03], [5.984, 2.858, 3.038], [5.991, 4.243, 1.012], [3.998, -0.02, 5.019], [4.083, 1.339, 7.054], [5.983, 2.867, 7.049], [5.988, 4.261, 5.041], [4.006, 5.681, 1.021], [4.0, 7.067, 3.032], [5.991, 8.463, 3.048], [5.901, 9.791, 1.011], [4.004, 5.679, 5.029], [3.993, 7.044, 7.051], [5.991, 8.455, 7.035], [5.995, 9.87, 5.037]]}}, "superlattice_before_relaxing": {"cell_A": [[7.992, 0.0, 0.0], [0.0, 11.302, 0.0], [0.0, 0.0, 32.116]], "symbols": ["Ga", "As", "Ga", "As", "Ga", "As", "Ga", "As", "Ga", "As", "Ga", "As", "Ga", "As", "Ga", "As", "Ga", "As", "Ga", "As", "Ga", "As", "Ga", "As", "Ga", "As", "Ga", "As", "Ga", "As", "Ga", "As", "Ga", "As", "Ga", "As", "Ga", "As", "Ga", "As", "Ga", "As", "Ga", "As", "Ga", "As", "Ga", "As", "Ga", "As", "Ga", "As", "Ga", "As", "Ga", "As", "Ga", "As", "Ga", "As", "Ga", "As", "Ga", "As", "Hg", "S", "Mg", "S", "Mg", "S", "Hg", "S", "Mg", "S", "Mg", "S", "Mg", "S", "Mg", "S", "Mg", "S", "Mg", "S", "Mg", "S", "Mg", "S", "Mg", "S", "Mg", "S", "Mg", "S", "Mg", "S", "Hg", "S", "Mg", "S", "Mg", "S", "Hg", "S", "Mg", "S", "Mg", "S", "Mg", "S", "Mg", "S", "Mg", "S", "Mg", "S", "Mg", "S", "Mg", "S", "Mg", "S", "Mg", "S", "Mg", "S", "Mg", "S"], "positions_A": [[0.0, 0.0, 0.999], [0.0, 1.413, 2.997], [1.998, 2.826, 2.997], [1.998, 4.238, 0.999], [0.0, 0.0, 4.995], [0.0, 1.413, 6.993], [1.998, 2.826, 6.993], [1.998, 4.238, 4.995], [0.0, 0.0, 8.991], [0.0, 1.413, 10.989], [1.998, 2.826, 10.989], [1.998, 4.238, 8.991], [0.0, 0.0, 12.987], [0.0, 1.413, 14.984], [1.998, 2.826, 14.984], [1.998, 4.238, 12.987], [0.0, 5.651, 0.999], [0.0, 7.064, 2.997], [1.998, 8.476, 2.997], [1.998, 9.889, 0.999], [0.0, 5.651, 4.995], [0.0, 7.064, 6.993], [1.998, 8.476, 6.993], [1.998, 9.889, 4.995], [0.0, 5.651, 8.991], [0.0, 7.064, 10.989], [1.998, 8.476, 10.989], [1.998, 9.889, 8.991], [0.0, 5.651, 12.987], [0.0, 7.064, 14.984], [1.998, 8.476, 14.984], [1.998, 9.889, 12.987], [3.996, 0.0, 0.999], [3.996, 1.413, 2.997], [5.994, 2.826, 2.997], [5.994, 4.238, 0.999], [3.996, 0.0, 4.995], [3.996, 1.413, 6.993], [5.994, 2.826, 6.993], [5.994, 4.238, 4.995], [3.996, 0.0, 8.991], [3.996, 1.413, 10.989], [5.994, 2.826, 10.989], [5.994, 4.238, 8.991], [3.996, 0.0, 12.987], [3.996, 1.413, 14.984], [5.994, 2.826, 14.984], [5.994, 4.238, 12.987], [3.996, 5.651, 0.999], [3.996, 7.064, 2.997], [5.994, 8.476, 2.997], [5.994, 9.889, 0.999], [3.996, 5.651, 4.995], [3.996, 7.064, 6.993], [5.994, 8.476, 6.993], [5.994, 9.889, 4.995], [3.996, 5.651, 8.991], [3.996, 7.064, 10.989], [5.994, 8.476, 10.989], [5.994, 9.889, 8.991], [3.996, 5.651, 12.987], [3.996, 7.064, 14.984], [5.994, 8.476, 14.984], [5.994, 9.889, 12.987], [7.974, 11.278, 17.007], [7.988, 1.471, 19.083], [2.014, 2.825, 19.018], [2.0, 4.303, 17.078], [7.99, 11.276, 21.001], [7.925, 1.411, 22.964], [2.031, 2.86, 23.039], [2.002, 4.316, 20.939], [7.98, 5.675, 17.004], [7.986, 7.073, 19.01], [1.999, 8.461, 19.029], [2.072, 9.81, 16.992], [7.981, 5.677, 21.013], [7.991, 7.052, 23.04], [1.998, 8.456, 23.02], [1.998, 9.877, 21.023], [3.994, 0.004, 17.014], [4.004, 1.411, 19.013], [5.984, 2.858, 19.021], [5.991, 4.243, 16.995], [3.998, 11.282, 21.002], [4.083, 1.339, 23.037], [5.983, 2.867, 23.032], [5.988, 4.261, 21.024], [4.006, 5.681, 17.005], [4.0, 7.067, 19.016], [5.991, 8.463, 19.031], [5.901, 9.791, 16.994], [4.004, 5.679, 21.013], [3.993, 7.044, 23.034], [5.991, 8.455, 23.018], [5.995, 9.87, 21.021], [7.974, 11.278, 25.074], [7.988, 1.471, 27.149], [2.014, 2.825, 27.084], [2.0, 4.303, 25.144], [7.99, 11.276, 29.068], [7.925, 1.411, 31.031], [2.031, 2.86, 31.105], [2.002, 4.316, 29.005], [7.98, 5.675, 25.071], [7.986, 7.073, 27.076], [1.999, 8.461, 27.095], [2.072, 9.81, 25.058], [7.981, 5.677, 29.079], [7.991, 7.052, 31.106], [1.998, 8.456, 31.086], [1.998, 9.877, 29.089], [3.994, 0.004, 25.08], [4.004, 1.411, 27.079], [5.984, 2.858, 27.087], [5.991, 4.243, 25.062], [3.998, 11.282, 29.069], [4.083, 1.339, 31.103], [5.983, 2.867, 31.098], [5.988, 4.261, 29.09], [4.006, 5.681, 25.071], [4.0, 7.067, 27.082], [5.991, 8.463, 27.097], [5.901, 9.791, 25.061], [4.004, 5.679, 29.079], [3.993, 7.044, 31.101], [5.991, 8.455, 31.084], [5.995, 9.87, 29.087]]}, "superlattice_after_relaxing": {"cell_A": [[7.992, 0.0, 0.0], [0.0, 11.302, 0.0], [0.0, 0.0, 32.116]], "symbols": ["Ga", "As", "Ga", "As", "Ga", "As", "Ga", "As", "Ga", "As", "Ga", "As", "Ga", "As", "Ga", "As", "Ga", "As", "Ga", "As", "Ga", "As", "Ga", "As", "Ga", "As", "Ga", "As", "Ga", "As", "Ga", "As", "Ga", "As", "Ga", "As", "Ga", "As", "Ga", "As", "Ga", "As", "Ga", "As", "Ga", "As", "Ga", "As", "Ga", "As", "Ga", "As", "Ga", "As", "Ga", "As", "Ga", "As", "Ga", "As", "Ga", "As", "Ga", "As", "Hg", "S", "Mg", "S", "Mg", "S", "Hg", "S", "Mg", "S", "Mg", "S", "Mg", "S", "Mg", "S", "Mg", "S", "Mg", "S", "Mg", "S", "Mg", "S", "Mg", "S", "Mg", "S", "Mg", "S", "Mg", "S", "Hg", "S", "Mg", "S", "Mg", "S", "Hg", "S", "Mg", "S", "Mg", "S", "Mg", "S", "Mg", "S", "Mg", "S", "Mg", "S", "Mg", "S", "Mg", "S", "Mg", "S", "Mg", "S", "Mg", "S", "Mg", "S"], "positions_A": [[-0.006, 0.057, 1.032], [-0.008, 1.574, 2.96], [1.997, 2.969, 3.043], [1.996, 4.45, 1.111], [0.0, 0.166, 4.971], [0.0, 1.577, 6.972], [1.998, 2.987, 7.016], [1.998, 4.397, 5.023], [-0.0, 0.159, 8.962], [0.0, 1.569, 10.959], [1.998, 2.984, 11.007], [1.998, 4.401, 9.011], [0.0, 0.144, 12.943], [0.002, 1.63, 14.871], [2.053, 2.939, 14.925], [2.004, 4.427, 12.992], [-0.054, 5.761, 1.047], [-0.006, 7.246, 2.987], [1.997, 8.665, 2.982], [1.996, 9.986, 0.95], [-0.002, 5.811, 4.981], [-0.0, 7.223, 6.985], [1.998, 8.638, 6.999], [1.997, 10.051, 4.999], [-0.001, 5.815, 8.99], [0.0, 7.228, 10.988], [1.996, 8.646, 11.012], [1.997, 10.05, 9.0], [0.001, 5.845, 13.006], [0.0, 7.163, 15.04], [2.005, 8.533, 14.96], [2.006, 10.05, 13.028], [4.001, 0.054, 1.026], [4.003, 1.573, 2.957], [5.993, 3.007, 2.988], [5.992, 4.324, 0.941], [3.994, 0.166, 4.974], [3.995, 1.574, 6.983], [5.993, 2.987, 7.0], [5.993, 4.396, 5.0], [3.996, 0.159, 8.983], [3.996, 1.57, 10.983], [5.994, 2.984, 11.006], [5.994, 4.399, 9.002], [3.997, 0.181, 12.994], [3.996, 1.501, 15.037], [5.942, 2.938, 14.933], [5.989, 4.426, 12.996], [4.047, 5.761, 1.053], [4.001, 7.247, 2.99], [5.993, 8.67, 3.008], [5.994, 9.971, 0.967], [3.997, 5.81, 4.98], [3.996, 7.223, 6.98], [5.993, 8.637, 7.004], [5.993, 10.058, 5.014], [3.996, 5.814, 8.982], [3.996, 7.238, 10.969], [5.996, 8.645, 11.011], [5.995, 10.05, 9.003], [3.996, 5.85, 12.973], [3.997, 7.146, 15.019], [5.988, 8.533, 14.953], [5.987, 10.051, 13.025], [7.993, 11.367, 16.849], [7.993, 1.311, 19.149], [2.006, 2.648, 18.995], [2.003, 4.103, 16.989], [7.993, 11.098, 21.034], [7.924, 1.243, 22.987], [2.026, 2.708, 23.003], [2.009, 4.167, 20.901], [7.993, 5.53, 17.045], [7.99, 6.904, 19.055], [1.995, 8.301, 19.013], [2.038, 9.716, 17.007], [7.975, 5.504, 21.051], [7.99, 6.896, 23.056], [2.002, 8.296, 23.018], [2.005, 9.706, 21.019], [3.996, -0.126, 17.056], [3.999, 1.25, 19.069], [5.989, 2.659, 19.034], [5.992, 4.1, 17.01], [4.004, 11.114, 21.042], [4.082, 1.184, 23.052], [5.984, 2.701, 23.031], [5.986, 4.092, 21.021], [3.998, 5.541, 17.047], [4.004, 6.915, 19.052], [6.003, 8.307, 18.996], [5.956, 9.723, 16.995], [4.016, 5.519, 21.045], [3.996, 6.885, 23.054], [5.988, 8.298, 23.012], [5.995, 9.695, 21.006], [7.977, 11.125, 25.107], [7.985, 1.31, 27.186], [2.011, 2.663, 27.058], [1.999, 4.14, 25.12], [7.997, 11.114, 29.11], [7.953, 1.233, 31.108], [2.0, 2.88, 31.251], [1.998, 4.145, 28.969], [7.975, 5.509, 25.071], [7.979, 6.905, 27.082], [2.001, 8.283, 27.056], [2.073, 9.649, 25.044], [7.982, 5.484, 29.075], [7.987, 6.932, 31.092], [1.996, 8.362, 31.057], [1.998, 9.715, 29.029], [3.992, -0.16, 25.078], [3.996, 1.244, 27.076], [5.974, 2.68, 27.047], [5.992, 4.08, 25.045], [3.988, 11.126, 29.075], [4.034, 1.23, 31.089], [5.994, 2.689, 31.041], [5.988, 4.084, 29.044], [4.011, 5.513, 25.076], [4.004, 6.89, 27.098], [5.986, 8.299, 27.063], [5.9, 9.636, 25.043], [4.0, 5.486, 29.094], [3.998, 6.937, 31.104], [5.993, 8.372, 31.054], [5.991, 9.727, 29.031]]}, "run_times": ["r²SCAN+rVV10 relaxation of a strained layer in VASP, 2 runs (4 to 32 atoms): 31 to 2,851 s each on 16 vCPUs (AMD EPYC).", "r²SCAN and HSE06 levels of a strained layer in VASP, 2 runs (4 to 32 atoms): 118 to 1,113 s each on 16 vCPUs (AMD EPYC).", "r²SCAN levels of a strained layer, without and with spin–orbit coupling, in VASP, 2 runs (4 to 32 atoms): 30 to 486 s each on 16 vCPUs (AMD EPYC, Intel Xeon).", "r²SCAN relaxation of the superlattice in VASP (128 atoms): 2,484 s on 60 vCPUs (AMD EPYC)."]}